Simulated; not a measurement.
{"formula": "EuPdTl2", "space_group": "Cmcm", "property": "Mössbauer parameters", "of": {"nucleus": "151Eu"}, "method": {"name": "r²SCAN", "program": "dft", "known_error": "In our tests its isomer shifts missed 26 measured ones by 1.3 mm/s on average, of a range of 14."}, "notes": ["The parameters are for atoms at rest. Velocities are for the γ ray of 21.54 keV. The coupling is eQVzz, for the ground level's tabulated quadrupole moment Q of +903 mb (Stone, IAEA, INDC(NDS)-0833, 2021).", "The isomer shift is against EuF₃, from the density at the nucleus by a straight line that is fitted to the measured shifts of 26 sites. It spreads the shifts of Eu(II) about half as widely again as they are measured. For Eu(III) it has held only in oxides and a fluoride. Beside Cl and Br, r²SCAN left that ion partly divalent, and its shift 4 mm/s too low. We haven't compared this nucleus's calculated couplings with measured ones.", "Spin–orbit coupling is left out, which can move the gradients at and beside Eu and Tl. In our tests it moved some heavy elements' by next to nothing, and Bi's in Bi₂Se₃ by over half.", "The gradients are those of the magnetic state, whose order, uneven filling of the orbitals or slight distortion can give a site a gradient or an asymmetry that the structure's symmetry forbids.", "In a metal, Eu that is really trivalent or of intermediate valence can come out too nearly divalent, with a shift that is several mm/s too low.", "The remaining notes are on the crystal's structure and ground state.", "r²SCAN puts Eu's filled 4f levels too high, which narrows the gap of a compound of divalent Eu or closes it, and its volume can be 5% too small.", "r²SCAN can choose the wrong magnetic order in a metal."], "caution": "The crystal's structure or ground state is in some doubt; see the notes after the results.", "values": {"sites": {"Eu": {"isomer_shift_mm_per_s": -9.4, "quadrupole_coupling_mm_per_s": 11.0, "Vzz_1e21_V_per_m2": 8.76, "asymmetry": 0.57, "Vzz_axis": "along c"}}}, "structure": {"cell": {"a": 4.473, "b": 10.915, "c": 8.168}, "sites": [["Eu", "4c", 0, 0.0676, 0.25], ["Pd", "4c", 0, 0.7834, 0.25], ["Tl", "8f", 0, 0.3562, 0.0497]], "relaxed_in": "r²SCAN", "starting_structure": "a measured one from the Crystallography Open Database"}, "ground_state": {"method": "r²SCAN", "program": "dft", "energy_above_hull_meV_per_atom": 0, "magnetic_order": "ferromagnetic", "kind_of_order_is_decided_in_this_method": false}, "notes_on_the_results": {"notes": ["No hyperfine field is given, since in our tests at Eu and Gd its contact part was 3 to 8 times the whole measured field.", "The remaining notes are on the crystal's structure and ground state.", "The magnetic order is undecided, since the lowest states are too close to rank with confidence."]}, "run_times": {"this_property": ["r²SCAN single point with electric field gradients, 2 runs (8 atoms, spin-polarised): 72 s (960 k-points) and 2.4 min (1,920 k-points) on 16 vCPUs (AMD EPYC)."]}}